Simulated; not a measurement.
{"formula": "Ag2O", "space_group": "Pn-3m", "property": "self-trapping of a carrier as a small polaron", "of": {"carrier": "electron"}, "method": {"name": "r²SCAN supercell at one k-point, searched from several distortions in PBEsol, with the carrier's self-interaction avoided by taking its energy from an orbital of the distorted, neutral cell and its forces from a run with a twentieth of it", "program": "VASP 6.6.1, with our DFT code for the permittivities", "known_error": "In 34 cases in oxides and halides, of which only three were free holes, it agreed with measurement on whether a carrier traps itself."}, "notes": ["A starting distortion around a single atom was calculated for Ag, and for no other element.", "The remaining notes are on the crystal's structure and ground state.", "r²SCAN puts Cu's and Ag's filled d levels too high, so such a compound's gap is typically 0.8 to 1.5 eV too narrow, and can close."], "values": {"trapping_energy_eV": 0.0}, "structure": {"origin_choice": 2, "cell": {"a": 4.757}, "sites": [["Ag", "4b", 0, 0, 0], ["O", "2a", 0.25, 0.25, 0.25]], "relaxed_in": "r²SCAN", "starting_structure": "a measured one from the Crystallography Open Database"}, "ground_state": {"method": "r²SCAN", "program": "our DFT code", "energy_above_hull_meV_per_atom": 0, "magnetic_order": "none"}, "notes_on_the_results": {"notes": ["The supercell has 48 atoms, and its images lie 9.5 Å apart. In that cell, at one mean-value k-point, away from Γ, VASP relaxed two starting distortions with PBEsol, in which none bound the electron, and then the likeliest of them with r²SCAN. In r²SCAN, at that k-point, the undistorted cell's lowest empty orbital is 76% on Ag and 24% on O, counting only what lies within spheres about the atoms, which would miss much of it if it is s-like.", "No self-trapped electron was found. From the likeliest starting structure it spread too far to count as localised in both functionals, even when the forces that it exerts on the atoms were artificially increased. So the trapping energy is given as 0. A large polaron, wider than the cell, isn't ruled out."]}, "run_times": {"this_property": ["Our DFT code, r²SCAN single point (6 atoms, 5×5×5 k-mesh): 7 s on 4 vCPUs (Intel Xeon).", "Our DFT code, r²SCAN DFPT permittivity and Born charges with their ground state (6 atoms, 5×5×5 k-mesh): 2.3 min on 4 vCPUs (Intel Xeon).", "Our DFT code, r²SCAN DFPT Γ-point phonons with their ground state (6 atoms, 5×5×5 k-mesh): 10 min on 4 vCPUs (Intel Xeon)."]}}